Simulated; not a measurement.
{"series": "cyclo[C(CH2CH3)(SiCl)CHCHCHCH]* → (EtCp)* + SiCl* (EtCp is ethylcyclopentadienyl, C7H9), on the clean faces of conductors", "what_changes": "the face", "about": "These values are gathered from the members' own records, and the series may have further members that aren't given here. A pair of members is compared in the methods that have both. The methods disagree on it if two put it in opposite orders, each by more than any stated margin, and it's otherwise too close to tell if one is within that margin. Signs are counted likewise. A percentage is null where the mean size is within the margin. Agreement between methods doesn't show that they're right.", "quantities": [{"quantity": "the reaction's energy, in eV", "methods_and_checks": ["Plane-wave PAW DFT. rev-vdW-DF2 made the structures and vibrations, from starts that learned potentials proposed, and r²SCAN+rVV10, optB88-vdW and RPBE are single points on those structures. optB88-vdW is close kin to rev-vdW-DF2, so their agreement shows little, and RPBE has no dispersion, so it binds large fragments too weakly. A star marks what is adsorbed. Each fragment is alone in its cell on a clean face, where a film that grows is crowded and rough. Energies are electronic, with no zero-point energy unless they say so. Against 9 binding energies of H, O and small molecules on Ru, Rh and Ir, derived from measurements, the mean absolute error was 0.33 eV (29% of the mean size) in rev-vdW-DF2, 0.49 (43%) in r²SCAN+rVV10, 0.33 (29%) in optB88-vdW and 0.29 (25%) in RPBE. In rev-vdW-DF2, all of them were too strong. RPBE's error is mostly that of NH₃ and two alkanes, which it binds too weakly or not at all. In rev-vdW-DF2, 7 differences between them of over 0.2 eV (0.61 on average) were 25% off, and 100% had the right sign. So rev-vdW-DF2 missed our pass mark (0.2 eV and 25%, with differences under 50% off and 85% right in sign). Trends between faces are barely tested. No measured case had a halogen, a precursor or a large ligand, or was on Mo or a compound."], "members": [{"member": "CoSi₂(110)", "rev-vdW-DF2": -0.36, "r²SCAN+rVV10": -0.6, "optB88-vdW": -0.08, "RPBE": -0.55}, {"member": "CoSi₂(111)", "rev-vdW-DF2": -0.22, "r²SCAN+rVV10": -0.51, "optB88-vdW": 0.02, "RPBE": -0.53}, {"member": "CsCl-type RuSi(110)", "rev-vdW-DF2": 0.12, "r²SCAN+rVV10": 0.11, "optB88-vdW": 0.13, "RPBE": 0.13}, {"member": "IrSi(011)", "rev-vdW-DF2": 0.16, "r²SCAN+rVV10": 0.17, "optB88-vdW": 0.12, "RPBE": -0.34}, {"member": "NiSi(010)", "rev-vdW-DF2": -0.52, "r²SCAN+rVV10": -0.54, "optB88-vdW": -0.45, "RPBE": -0.61}, {"member": "NiSi(111)", "note": "cyclo[C(CH2CH3)(SiCl)CHCHCHCH]* moves an atom of the slab by 1.14 Å, so it doesn't simply lie on the face as that was cut.", "rev-vdW-DF2": -0.87, "r²SCAN+rVV10": -1.11, "optB88-vdW": -0.78, "RPBE": -0.78}, {"member": "NiSi₂(111)", "rev-vdW-DF2": 0.19, "r²SCAN+rVV10": 0.29, "optB88-vdW": 0.14, "RPBE": -0.04}, {"member": "δ-Ni₂Si(100)", "rev-vdW-DF2": -0.23, "r²SCAN+rVV10": -0.19, "optB88-vdW": -0.25, "RPBE": -0.5}]}, {"quantity": "the barrier, as the rise from the reactants to the highest of them, the top and the products, in eV"}]}